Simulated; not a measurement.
{"formula": "GaAl2VO6", "space_group": "R3", "property": "band gap", "method": {"name": "HSE06, without phonons or spin–orbit coupling", "program": "dft", "known_error": "In our tests on seven magnetic oxides of Ti or V, HSE06's gap was 0.9 to 2.2 eV wider than the measured one."}, "notes": ["Whether the gap is direct is judged in the zone of the magnetic cell, which is twice as large as the crystal's primitive cell and folds its bands.", "Excitations within a partly filled d shell can absorb light far below this gap.", "The remaining notes are on the crystal's structure and ground state.", "r²SCAN+U can choose the wrong magnetic order, or give one to a crystal that really has none."], "structure": {"cell": {"a": 4.907, "c": 13.226}, "sites": [["Ga", "3a", 0, 0, 0], ["Al", "3a", 0, 0, 0.2067], ["Al", "3a", 0, 0, 0.71], ["V", "3a", 0, 0, 0.5021], ["O", "9b", 0.0366, 0.6849, 0.2761], ["O", "9b", 0.0447, 0.353, 0.7755]], "relaxed_in": "r²SCAN+U (U = 1 eV on V)", "starting_structure": "a calculated one from the Alexandria database"}, "values": {"band_gap_eV": 3.33, "gap_type": "indirect", "least_direct_gap_eV": 3.38, "sizes_of_the_largest_moments_within_atomic_spheres_μB": {"V": 1.53}}, "ground_state": {"method": "r²SCAN+U", "program": "dft", "energy_above_hull_meV_per_atom": 38, "band_gap_eV": 1.74, "magnetic_order": "antiferromagnetic"}, "run_times": {"this_property": ["HSE06 single point with band energies (20 atoms, 48 k-points, bands at 5 k-points, spin-polarised): 74 s on 16 vCPUs (AMD EPYC)."]}}